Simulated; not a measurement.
{"formula": "Co2Ni5Ir2", "space_group": "P-1", "property": "relaxed structure and formation energy", "method": {"name": "r²SCAN", "program": "dft", "known_error": "On magnetic metals in our tests, it missed measured formation enthalpies by 0.08 eV per atom and volumes by 2% on average. Its competing phases and elements may have used any of our builds. Put on one zero, their energies agreed within 0.13 meV per atom in nine of ten, but about one magnetic run in fifty ended in another state."}, "notes": ["A learned potential took the relaxation's first steps, and DFT finished it. No distortion of lower symmetry was looked for, except any that an order of spins or orbitals brings, so the crystal may be unstable against one.", "The values with spin–orbit coupling rest on a further run, with no atom moved and the spins started along c. All the others leave it out.", "The hull is built from a list of measured and predicted phases of these elements, in the same method. Most of those were relaxed by a learned potential and then loosely by DFT, which in a few left the potential's cell as it was.", "In our tests the cohesive energies of 22 transition metals missed by 0.4 eV per atom on average, and a compound carries its elements' errors in proportion.", "The states at the Fermi level are averaged over about 0.1 eV.", "A label such as Ni1 counts that element's sites, in the structure's order.", "The formation energy is relative to ferromagnetic fcc Co (lower in r²SCAN than its usual form), ferromagnetic fcc Ni and fcc Ir.", "Our list of phases has no other structure of this formula, so none was compared.", "r²SCAN puts the magnetic metals Cr, Fe and Co too low in energy beside many of their compounds, so one that has been made can seem unstable, most of all where that element is among its competing phases. In our tests, the formation energies of CoSb, Co₂P, Zr₂Co, HfCo₂, FeGe, FeSi and Cr₃Si lay about 0.1 to 0.2 eV per atom above measured ones, but those of Pt's alloys with Cr or Fe (CrPt₃, FePt, FePt₃ and Fe₃Pt) lay about as far below.", "r²SCAN can give a metal moments that are too large, or that the real one lacks, and can choose the wrong order."], "structure": {"cell": {"a": 4.387, "b": 4.425, "c": 5.664, "alpha": 82.62, "beta": 74.99, "gamma": 80.03}, "sites": [["Co", "2i", 0.3368, 0.6651, 0.6723], ["Ni", "1a", 0, 0, 0], ["Ni", "2i", 0.2251, 0.4492, 0.1028], ["Ni", "2i", 0.4467, 0.8898, 0.2137], ["Ir", "2i", 0.117, 0.2211, 0.5583]], "relaxed_in": "r²SCAN", "before_relaxation": {"source": "a calculated one from the Alexandria database", "space_group": "P-1", "cell": {"a": 4.426, "b": 4.466, "c": 5.685, "alpha": 82.75, "beta": 75.04, "gamma": 80.01}, "sites": [["Co", "2i", 0.3374, 0.6649, 0.6694], ["Ni", "1a", 0, 0, 0], ["Ni", "2i", 0.2245, 0.4488, 0.1032], ["Ni", "2i", 0.4467, 0.8899, 0.2161], ["Ir", "2i", 0.1158, 0.2221, 0.5573]]}}, "values": {"formation_energy_eV_per_atom": 0.023, "energy_above_hull_meV_per_atom": 43, "cohesive_energy_eV_per_atom": 5.2, "band_gap_eV": 0.0, "states_at_fermi_level_per_eV_per_atom": 1.02, "unenhanced_sommerfeld_coefficient_mJ_per_K2_per_mol_of_atoms": 2.4, "density_g_per_cm3": 12.68, "volume_Å3_per_atom": 11.58, "magnetic_order": "ferromagnetic", "kind_of_order_is_decided_in_this_method": true, "net_moment_μB_per_formula_unit": 8.69, "formation_energy_with_spin_orbit_eV_per_atom": 0.017, "band_gap_with_spin_orbit_eV": 0.0, "states_at_fermi_level_with_spin_orbit_per_eV_per_atom": 1.04, "dimensions_of_bonding": 3, "is_polar": false, "nearest_neighbours_Å": {"Ni–Ni": 2.45, "Co–Ni": 2.46, "Co–Ir": 2.52}, "neighbours": {"Co": "7 Ni at 2.46 to 2.61 Å, 4 Ir (1 at 2.52, 2 at 2.55 and 1 at 2.60 Å) and 1 Co at 2.56 Å [cuboctahedron]", "Ni1": "8 Ni (2 at 2.51, 4 at 2.52 and 2 at 2.56 Å), 2 Co at 2.52 Å and 2 Ir at 2.52 Å [cuboctahedron]", "Ni2": "3 Co (1 at 2.46, 1 at 2.52 and 1 at 2.57 Å), 7 Ni at 2.48 to 2.56 Å and 2 Ir at 2.56 and 2.60 Å [cuboctahedron]", "Ni3": "6 Ni at 2.45 to 2.56 Å, 3 Ir (1 at 2.52 and 2 at 2.57 Å) and 3 Co (1 at 2.54, 1 at 2.55 and 1 at 2.61 Å) [cuboctahedron]", "Ir": "4 Co (1 at 2.52, 2 at 2.55 and 1 at 2.60 Å), 6 Ni at 2.52 to 2.60 Å and 2 Ir at 2.58 and 2.59 Å [cuboctahedron]"}, "lowest_mixture_of_other_formulas": [{"formula": "NiIr", "space_group": "I4_1/amd", "share_of_atoms": 0.444, "formation_energy_eV_per_atom": -0.021, "structure_is_from": "Alexandria"}, {"formula": "CoNi", "space_group": "Pmma", "share_of_atoms": 0.413, "formation_energy_eV_per_atom": -0.024, "structure_is_from": "our own calculations"}, {"formula": "CoNi8", "space_group": "I4/mmm", "share_of_atoms": 0.143, "formation_energy_eV_per_atom": -0.007, "structure_is_from": "Alexandria"}], "energy_above_that_mixture_meV_per_atom": 43}, "run_times": {"relaxation_and_ground_state": ["The learned potential PET-OMat, first guess at the structure, which DFT may not use (9 atoms): 9 s on 4 vCPUs (Intel Xeon).", "r²SCAN single point (9 atoms, 96 k-points, spin-polarised): 20 s on 4 vCPUs (AMD EPYC).", "r²SCAN single point, 45 runs: from 10 s (9 atoms, 432 k-points, light settings) to 2.1 min (36 atoms, 120 k-points, spin-polarised, light settings) on 16 vCPUs (AMD EPYC), summing to 25 min.", "r²SCAN relaxation, 4 runs (spin-polarised): from 27 s (9 atoms, 378 k-points, 5 steps) to 99 s (18 atoms, 216 k-points, 6 steps) on 16 vCPUs (AMD EPYC), summing to 3.9 min.", "r²SCAN single point (9 atoms, 432 k-points, spin-polarised, light settings): 3.4 min on 32 vCPUs (AMD EPYC).", "r²SCAN single point (18 atoms, 240 k-points, spin-polarised, light settings): 1.9 min on 16 vCPUs (AMD EPYC).", "r²SCAN single point with band energies, 3 runs (9 atoms, 880 k-points, spin-polarised): from 48 s (bands at 377 k-points) to 57 s (bands at 376 k-points) on 16 vCPUs (AMD EPYC), summing to 2.5 min.", "r²SCAN single point with density of states (9 atoms, 196 k-points, 1,568-point k-mesh for the density of states, spin-polarised): 22 s on 16 vCPUs (AMD EPYC).", "r²SCAN+SOC single point with density of states (9 atoms, 196 k-points, 1,568-point k-mesh for the density of states): 1.9 min on 16 vCPUs (AMD EPYC).", "Together these used 11 vCPU-hours."]}}